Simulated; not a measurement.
{"step": "CF2C(O)CC(CF2)O* → CF2C(O)CC(CF)O* + F*", "face": "η₂-CuAl(001)", "about": "Part of a network of reactions for the thermal atomic layer deposition of CuAl on itself. The slab was cut from the crystal at rev-vdW-DF2's lattice (a = 12.064, b = 4.085, c = 6.914 Å), and is 11.3 Å thick, with its lowest 70% of atoms held and Al and Cu outermost. That cell is monoclinic, with β = 124.9°. In rev-vdW-DF2 it had the lowest surface energy of 43 endings of 6 low-index faces that aren't polar, each in its smallest cell, at chemical potentials midway between those of the film's equilibria with its two neighbouring solids. In rev-vdW-DF2's tests of this slab with Cl, CO and an adatom, a finer k-mesh than the energies' moved an energy of adsorption by up to 0.02 eV (1.6%), a wider cell (where the site was the same) by 0.01 eV (1.1%), and more held layers by 0.05 eV (3.6%), where the percentages are of those energies' mean size. The film is taken to be this form of the crystal, though it may grow in another, or be amorphous.", "method": "Plane-wave PAW DFT in our DFT code. rev-vdW-DF2 made the structures and vibrations, from starts that learned potentials proposed, and r²SCAN+rVV10, optB88-vdW and RPBE are single points on those structures. optB88-vdW is close kin to rev-vdW-DF2, so their agreement shows little, and RPBE has no dispersion, so it binds large fragments too weakly. A star marks what is adsorbed. Each fragment is alone in its cell on a clean face, where a film that grows is crowded and rough. Energies are electronic, with no zero-point energy unless they say so. The slab is Al72Cu66, with its lowest 96 atoms held, in a cell of 1.48 nm² by 30 Å, with a dipole correction. Its k-mesh is 2×2 shifted for structures and 3×3 shifted for energies, which are extrapolated from a Gaussian smearing of 0.2 eV. Each energy had a search for lower electronic states. rev-vdW-DF2's also tested for a magnet, and the other methods have spin only where it found one. Wavenumbers are with the slab held still, so by the reduced mass the stretch of a bond to one of its atoms is too low, by up to about half where that atom is much the lighter. Reactants and products are each at their lowest found, and apart, from runs that aren't among those timed here. Atoms count as bonded within 1.22 times the sum of their covalent radii plus 0.1 Å, and hollows of different stacking aren't told apart.", "search": "The learned potential PET-MAD began 18 scans and 40 guesses with the bonds half made, and refined the lowest, which it also tried at 24 other places. Another learned potential climbed from 32 copies of the lowest tops. DFT tried 3 of the lowest paths, and a lower one may exist. Moves between sites and conformers are taken to be faster than the step. One calculator jumped between all these structures, which is the likely cause of any warning on its trajectory's energy.", "known_errors": ["Against 15 barriers of small molecules on Ru, Rh, Ir and NiAl, derived from measurements (three are those of functionals that match molecular beams, one of them RPBE), the mean absolute error was 0.41 eV (46% of the mean size) in rev-vdW-DF2, 0.50 (55%) in r²SCAN+rVV10, 0.35 (39%) in optB88-vdW and 0.16 (18%) in RPBE. On average rev-vdW-DF2 put the 7 from the gas 0.56 eV (77%) too low, the 5 splittings on the surface 0.29 eV (31%) too low and the 3 recombinations 0.28 eV (22%) too high. In rev-vdW-DF2, 29 differences between them of over 0.2 eV (0.87 on average) were 58% off, and 86% had the right sign. So rev-vdW-DF2 missed our pass mark (0.2 eV and 25%, with differences under 50% off and 85% right in sign). RPBE met it. Trends between faces are barely tested. No measured case had a halogen, a precursor or a large ligand, or was on Mo or a silicide.", "A random 162 steps were searched again on PET-MAD alone, about three times as hard and from another seed. In rev-vdW-DF2 its top was over 0.1 eV lower (about 14% of a typical barrier) in 24, and that much higher in 11. Only 10 of the lower ones were converged saddles that lead to the products, and those were at most 0.5 eV lower.", "As a test of the program alone, VASP made r²SCAN+rVV10 single points on the same structures for 1099 steps of smaller fragments without spin. Its barriers differed from our DFT code's by a mean 0.004 eV (0.6% of their mean size), and by at most 0.03."], "outcome": "The top is a saddle that was converged on DFT's forces, with a negative curvature along its mode. DFT relaxations from its two sides gave the structures before and after it. Those could stop at 0.05 eV/Å, so either may be a shelf and no true minimum.", "top_above_the_reactants_eV": {"rev-vdW-DF2": 0.26, "r²SCAN+rVV10": 0.31, "optB88-vdW": 0.2, "RPBE": 0.41, "range": "0.21 eV, 71% of their mean size (0.11 eV without RPBE)"}, "reaction_energy_eV": {"rev-vdW-DF2": -1.55, "r²SCAN+rVV10": -1.5, "optB88-vdW": -1.7, "RPBE": -1.48, "range": "0.22 eV, 14% of their mean size (0.20 eV without RPBE)", "signs": "agree"}, "rates": {"about": "By transition-state theory, at kT/h over the highest in free energy of the top and the two sides, with no tunnelling, diffusion or count of equivalent paths. Where two fragments meet, a constant is per site, and is to be multiplied by both coverages. The adsorbate's atoms vibrate harmonically on a rigid slab, with imaginary modes and those under 50 cm⁻¹ raised to that, which understates the entropy of what is loosely bound.", "°C": [200, 300, 400], "forward": {"rev-vdW-DF2_zero_point_change_to_the_top_eV": -0.01, "rev-vdW-DF2_prefactor_over_the_top_at_300_°C_per_s": "1.3e+12", "log10_rate_constant_per_s": {"rev-vdW-DF2": [9.4, 9.9, 10.2], "r²SCAN+rVV10": [9.0, 9.5, 9.9], "optB88-vdW": [10.1, 10.4, 10.7], "RPBE": [7.8, 8.6, 9.1], "range": [2.3, 1.8, 1.6], "range_without_RPBE": [1.1, 0.9, 0.8]}}, "backward": {"rev-vdW-DF2_zero_point_change_to_the_top_eV": 0.03, "rev-vdW-DF2_prefactor_over_the_top_at_300_°C_per_s": "5.6e+11", "log10_rate_constant_per_s": {"rev-vdW-DF2": [-7.9, -4.5, -2.1], "r²SCAN+rVV10": [-7.8, -4.4, -2.0], "optB88-vdW": [-8.8, -5.2, -2.7], "RPBE": [-8.7, -5.1, -2.7], "range": [1.0, 0.8, 0.7], "range_without_RPBE": [1.0, 0.8, 0.7]}}}, "in_rev-vdW-DF2": {"apart": {"CF2C(O)CC(CF2)O*": "O to 1 Al (×2); C to 1 Al and 1 Cu; C to 1 Al", "F*": "F to 1 Al", "CF2C(O)CC(CF)O*": "O to 1 Al (×2); C to 1 Al and 1 Cu; C to 1 Al"}, "along_the_path": {"before": {"eV_against_the_top_on_the_structures_mesh": -0.11, "parting_C6–F8_Å": 1.39, "bonded": "O to 1 Al (×2); C to 1 Al (×2)"}, "top": {"eV_against_the_top_on_the_structures_mesh": 0.0, "parting_C6–F8_Å": 1.53, "bonded": "O to 1 Al; C to 1 Al (×2); O to 1 Al and 1 Cu; F to 1 Al"}, "after": {"eV_against_the_top_on_the_structures_mesh": -1.13, "parting_C6–F8_Å": 3.34, "bonded": "O to 1 Al (×2); C to 1 Al (×2); F to 2 Al"}}, "at_the_top": {"bonds_to_the_slab_Å": {"O1–Al(s)": [1.77], "C3–Al(s)": [1.98], "O5–Al(s)": [1.89], "O5–Cu(s)": [2.11], "C6–Al(s)": [2.1], "F8–Al(s)": [2.15]}, "own_bonds_Å": {"O1–C2": 1.36, "C2–C3": 1.45, "C3–C4": 1.38, "C4–O5": 1.37, "C4–C6": 1.49, "C6–F7": 1.35, "C6–F8": 1.53, "C2–C9": 1.36, "C9–F10": 1.33, "C9–F11": 1.33}, "bader_charge_e": -3.07, "bader_charges_e": {"O1": -1.36, "C2": 0.66, "C3": -0.61, "C4": 0.49, "O5": -1.27, "C6": 0.45, "F7": -0.64, "F8": -0.68, "C9": 1.14, "F10": -0.63, "F11": -0.63}, "work_function_eV": {"clean": 4.1, "with_it": 4.82}, "d_band_centre_of_the_bonded_atoms_when_clean_eV": -3.42, "largest_move_of_a_slab_atom_Å": 0.52, "wavenumbers_cm-1": "6 50 69 105 139 152 179 186 204 228 274 311 364 377 403 429 482 506 537 580 598 629 690 719 837 916 1059 1111 1172 1236 1254 1434 1570", "structure_Å": "O1 0.00 0.00 1.85; C2 0.76 -0.94 2.48; C3 1.92 -1.51 1.83; C4 2.36 -2.81 1.94; O5 3.58 -3.20 1.45; C6 1.41 -3.96 1.98; F7 0.66 -4.12 3.09; F8 2.29 -5.21 1.94; C9 0.46 -1.17 3.79; F10 -0.53 -0.56 4.43; F11 1.20 -1.90 4.62; Al(s) -0.78 0.06 0.26; Al(s) 2.58 -0.71 0.14; Cu(s) 4.62 -2.21 -0.10; Al(s) 3.70 -4.75 0.39; Al(s) 0.41 -3.80 0.14"}}, "notes": ["Whatever has over nine atoms other than H is in a wider cell than the rest. Each energy is taken against its own cell's clean slab."], "doubts": ["Some of these results are doubtful; see the notes after them."], "notes_on_the_results": {"doubts": ["On a rigid slab the saddle has no imaginary mode, so its lowest one is left out of the rates."]}, "run_times": ["a search for a fragment's poses with the learned potential PET-MAD (149 atoms): 1,824 s on 16 vCPUs (Intel Xeon).", "a search for a step's saddles with the learned potential PET-MAD (149 atoms): 1,377 s on 16 vCPUs (AMD EPYC).", "rev-vdW-DF2 search for a saddle and its ends in our DFT code, with the learned potential PET-MAD choosing the steps, 2 runs (149 atoms): 3,424 to 3,828 s each on 16 vCPUs (Intel Xeon).", "rev-vdW-DF2 relaxation of a slab in our DFT code (138 atoms): 83 s on 16 vCPUs (AMD EPYC).", "rev-vdW-DF2 single point on a slab in our DFT code, with a search for lower electronic states, 3 runs (138 to 149 atoms): 58 to 3,090 s each on 16 vCPUs (AMD EPYC, Intel Xeon).", "r²SCAN+rVV10 single point on a slab in our DFT code, with a search for lower electronic states, 2 runs (138 to 149 atoms): 311 to 583 s each on 16 vCPUs (AMD EPYC, Intel Xeon).", "optB88-vdW single point on a slab in our DFT code, with a search for lower electronic states, 2 runs (138 to 149 atoms): 238 s each on 16 vCPUs (Intel Xeon).", "RPBE single point on a slab in our DFT code, with a search for lower electronic states, 2 runs (138 to 149 atoms): 122 to 166 s each on 16 vCPUs (AMD EPYC, Intel Xeon).", "searches for saddles and their ends with a learned potential, and not DFT (149 atoms): 22 s on one shared H100.", "rev-vdW-DF2 force constants of an adsorbate by finite differences in our DFT code, 2 runs (149 atoms): 1,308 to 1,980 s each on 16 vCPUs (AMD EPYC, Intel Xeon)."]}